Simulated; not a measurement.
{"fragment": "cyclo[C(CH2CH3)CH2CH2CH2CH2]", "formula": "C7H13", "face": "NiAl(110)", "about": "Part of a network of reactions for the thermal atomic layer deposition of NiAl on itself. The slab was cut from the crystal at rev-vdW-DF2's lattice (a = 2.881 Å), and is 6.2 Å thick, with its lowest 50% of atoms held and Al and Ni outermost. In rev-vdW-DF2 it had the lowest surface energy of 8 endings of 5 low-index faces that aren't polar, each in its smallest cell, at chemical potentials midway between those of the film's equilibria with its two neighbouring solids. In rev-vdW-DF2's tests of this slab with Cl, CO and an adatom, a finer k-mesh than the energies' moved an energy of adsorption by up to 0.02 eV (1.2%), a wider cell (where the site was the same) by 0.01 eV (1.1%), and more held layers by 0.04 eV (2.9%), where the percentages are of those energies' mean size.", "method": "Plane-wave PAW DFT. rev-vdW-DF2 made the structures and vibrations, from starts that learned potentials proposed, and r²SCAN+rVV10, optB88-vdW and RPBE are single points on those structures. optB88-vdW is close kin to rev-vdW-DF2, so their agreement shows little, and RPBE has no dispersion, so it binds large fragments too weakly. A star marks what is adsorbed. Each fragment is alone in its cell on a clean face, where a film that grows is crowded and rough. Energies are electronic, with no zero-point energy unless they say so. The slab is Al32Ni32, with its lowest 32 atoms held, in a cell of 0.94 nm² by 25 Å, with a dipole correction. Its k-mesh is 2×2 shifted for structures and 3×3 for energies, which are extrapolated from a Gaussian smearing of 0.2 eV. Each energy had a search for lower electronic states. rev-vdW-DF2's also tested for a magnet, and the other methods have spin only where it found one. Free molecules and solids were relaxed in rev-vdW-DF2 too, in cells and meshes of their own, and each method has one cutoff for them and the slab. Atoms count as bonded within 1.22 times the sum of their covalent radii plus 0.1 Å, and hollows of different stacking aren't told apart. Wavenumbers are with the slab held still, so by the reduced mass the stretch of a bond to one of its atoms is too low, by up to about half where that atom is much the lighter.", "search": "The learned potential PET-MAD relaxed 112 starts, which were made by docking it at random sites. It then tried 96 changes to the lowest. Another learned potential relaxed 144 more starts. DFT relaxed 5 of the proposed structures.", "known_errors": ["Against 9 binding energies of H, O and small molecules on Ru, Rh and Ir, derived from measurements, the mean absolute error was 0.33 eV (29% of the mean size) in rev-vdW-DF2, 0.49 (43%) in r²SCAN+rVV10, 0.33 (29%) in optB88-vdW and 0.29 (25%) in RPBE. In rev-vdW-DF2, all of them were too strong. RPBE's error is mostly that of NH₃ and two alkanes, which it binds too weakly or not at all. In rev-vdW-DF2, 7 differences between them of over 0.2 eV (0.61 on average) were 25% off, and 100% had the right sign. So rev-vdW-DF2 missed our pass mark (0.2 eV and 25%, with differences under 50% off and 85% right in sign). Trends between faces are barely tested. No measured case had a halogen, a precursor or a large ligand, or was on Mo or a compound.", "A random 75 early fragments were searched again, about three times as hard and from another seed. In rev-vdW-DF2 that found a state over 0.1 eV lower (3% of a mean formation energy) in 6 of them, by at most 0.8 eV. The larger ones among them had had about 50 to 65 starts on PET-MAD, where later ones have 112."], "formation_energy_eV": {"reaction": "7 CH4(g) → cyclo[C(CH2CH3)CH2CH2CH2CH2]* + 7.5 H2(g)", "rev-vdW-DF2": 5.27, "r²SCAN+rVV10": 5.98, "optB88-vdW": 5.16, "RPBE": 7.42, "range": "2.26 eV, 38% of their mean size (0.82 eV without RPBE)", "signs": "agree"}, "in_rev-vdW-DF2": {"bonded": "C to 1 Al", "bonds_to_the_slab_Å": {"C8–Al(s)": [2.09]}, "own_bonds_Å": {"C1–C5": 1.52, "C5–C8": 1.54, "C8–C9": 1.54, "C9–C12": 1.54, "C12–C15": 1.55, "C8–C18": 1.54, "C15–C18": 1.55}, "bader_charge_e": -0.63, "bader_charges_e": {"C1": 0.01, "C5": 0.04, "C8": -0.52, "C9": 0.02, "C12": 0.04, "C15": 0.03, "C18": 0.01}, "work_function_eV": {"clean": 4.89, "with_it": 4.52}, "largest_move_of_a_slab_atom_Å": 0.39, "poses_and_their_eV_above_it_on_the_structures_mesh": [["C to 1 Al", 0.0], ["C to 1 Al", 0.02]], "structure_Å": "C1 0.00 0.00 3.19; H2 0.97 -0.38 3.55; H3 -0.17 -0.44 2.19; H4 -0.79 -0.40 3.85; C5 -0.01 1.52 3.14; H6 0.90 1.88 2.62; H7 0.08 1.91 4.17; C8 -1.24 2.16 2.47; C9 -2.57 1.63 3.02; H10 -2.65 0.53 3.04; H11 -3.41 1.99 2.39; C12 -2.69 2.27 4.42; H13 -3.74 2.34 4.75; H14 -2.16 1.65 5.16; C15 -2.01 3.65 4.28; H16 -2.74 4.47 4.35; H17 -1.28 3.82 5.09; C18 -1.33 3.65 2.89; H19 -0.34 4.14 2.90; H20 -1.95 4.22 2.17; Al(s) -1.17 2.02 0.39"}, "run_times": ["a search for a fragment's poses with the learned potential PET-MAD (84 atoms): 935 s on 16 vCPUs (AMD EPYC).", "relaxations with a learned potential, and not DFT (84 atoms): 30 s on one shared H100.", "rev-vdW-DF2 relaxation of a slab, 6 runs (64 to 84 atoms): 23 to 225 s each on 16 vCPUs (AMD EPYC, Intel Xeon).", "rev-vdW-DF2 single point on a slab, with a search for lower electronic states, 3 runs (64 to 84 atoms): 12 to 196 s each on 16 vCPUs (AMD EPYC).", "r²SCAN+rVV10 single point on a slab, with a search for lower electronic states, 2 runs (64 to 84 atoms): 68 to 112 s each on 16 vCPUs (AMD EPYC).", "optB88-vdW single point on a slab, with a search for lower electronic states, 2 runs (64 to 84 atoms): 25 to 43 s each on 16 vCPUs (AMD EPYC).", "RPBE single point on a slab, with a search for lower electronic states, 2 runs (64 to 84 atoms): 17 to 28 s each on 16 vCPUs (AMD EPYC).", "rev-vdW-DF2 force constants of an adsorbate by finite differences in the DFT code, 4 runs (84 atoms): 245 to 441 s each on 16 vCPUs (AMD EPYC)."]}